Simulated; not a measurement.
{"formula": "TaNb2Pd", "space_group": "P4mm", "property": "relaxed structure and formation energy", "method": {"name": "r²SCAN", "program": "dft", "known_error": "On alloys and other crystals with few anions or none in our tests, it missed measured formation enthalpies by 0.05 eV per atom and volumes by 1.5% on average. Its competing phases and elements may have used any of our builds. Put on one zero, their energies agreed within 0.13 meV per atom in nine of ten, but about one magnetic run in fifty ended in another state."}, "notes": ["A learned potential took the relaxation's first steps, and DFT finished it. No distortion of lower symmetry was looked for, except any that an order of spins or orbitals brings, so the crystal may be unstable against one.", "The values with spin–orbit coupling rest on a further run, with no atom moved. All the others leave it out.", "The hull is built from a list of measured and predicted phases of these elements, in the same method. Most of those were relaxed by a learned potential and then loosely by DFT, which in a few left the potential's cell as it was.", "In our tests the cohesive energies of 22 transition metals missed by 0.4 eV per atom on average, and a compound carries its elements' errors in proportion.", "The states at the Fermi level are averaged over about 0.1 eV.", "A label such as Nb1 counts that element's sites, in the structure's order.", "The formation energy is relative to bcc Ta, bcc Nb and fcc Pd (ferromagnetic in r²SCAN, unlike the real metal; the moments lower that metal by about 10 meV per Pd atom).", "Our list of phases has no other structure of this formula, so none was compared."], "values": {"formation_energy_eV_per_atom": -0.122, "energy_above_hull_meV_per_atom": 82, "cohesive_energy_eV_per_atom": 6.35, "band_gap_eV": 0.0, "states_at_fermi_level_per_eV_per_atom": 1.0, "unenhanced_sommerfeld_coefficient_mJ_per_K2_per_mol_of_atoms": 2.35, "density_g_per_cm3": 11.39, "volume_Å3_per_atom": 17.24, "magnetic_order": "none", "formation_energy_with_spin_orbit_eV_per_atom": -0.122, "band_gap_with_spin_orbit_eV": 0.0, "states_at_fermi_level_with_spin_orbit_per_eV_per_atom": 0.99, "dimensions_of_bonding": 3, "is_polar": true, "nearest_neighbours_Å": {"Nb–Nb": 2.79, "Ta–Nb": 2.81, "Ta–Pd": 2.82}, "neighbours": {"Ta": "6 Nb (4 at 2.81, 1 at 3.08 and 1 at 3.22 Å), 4 Pd at 2.82 Å and 4 Ta at 3.31 Å", "Nb1": "8 Nb (4 at 2.79 and 4 at 3.31 Å), 4 Pd at 2.86 Å and 2 Ta at 3.08 and 3.22 Å", "Nb2": "8 Nb (4 at 2.79 and 4 at 3.31 Å), 4 Ta at 2.81 Å and 2 Pd at 3.13 and 3.16 Å", "Pd": "4 Ta at 2.82 Å, 6 Nb (4 at 2.86, 1 at 3.13 and 1 at 3.16 Å) and 4 Pd at 3.31 Å"}, "lowest_mixture_of_other_formulas": [{"formula": "TaNbPd", "space_group": "P4/nmm", "share_of_atoms": 0.683, "formation_energy_eV_per_atom": -0.266, "structure_is_from": "Alexandria"}, {"formula": "Nb15Pd", "space_group": "Pm-3m", "share_of_atoms": 0.267, "formation_energy_eV_per_atom": -0.062, "structure_is_from": "our own calculations"}, {"formula": "Ta4Nb4Pd", "space_group": "I4/mmm", "share_of_atoms": 0.05, "formation_energy_eV_per_atom": -0.109, "structure_is_by_analogy": true}], "energy_above_that_mixture_meV_per_atom": 82}, "structure": {"cell": {"a": 3.311, "c": 6.292}, "sites": [["Ta", "1a", 0, 0, 0], ["Nb", "1a", 0, 0, 0.4889], ["Nb", "1b", 0.5, 0.5, 0.2464], ["Pd", "1b", 0.5, 0.5, 0.7491]], "relaxed_in": "r²SCAN", "before_relaxation": {"source": "a calculated one from the Alexandria database", "space_group": "P4mm", "cell": {"a": 3.33, "c": 6.335}, "sites": [["Ta", "1a", 0, 0, 0], ["Nb", "1a", 0, 0, 0.4874], ["Nb", "1b", 0.5, 0.5, 0.2453], ["Pd", "1b", 0.5, 0.5, 0.7489]]}}, "notes_on_the_results": {"notes": ["No lower state came from starting with parallel or opposed spins."]}, "run_times": {"relaxation_and_ground_state": ["The learned potential PET-MAD, first guess at the structure, which DFT may not use (4 atoms): 11 s on 4 vCPUs (Intel Xeon).", "r²SCAN single point, 17 runs: from 6 s (4 atoms, 128 k-points, spin-polarised) to 21 s (8 atoms, 256 k-points, spin-polarised, light settings) on 4 vCPUs, summing to 3.3 min.", "r²SCAN relaxation (4 atoms, 512 k-points, 5 steps): 12 s on 4 vCPUs (AMD EPYC).", "r²SCAN relaxation (4 atoms, 3,072 k-points, 6 steps): 21 s on 16 vCPUs (Intel Xeon).", "r²SCAN single point with band energies (4 atoms, 648 k-points, bands at 277 k-points): 16 s on 4 vCPUs (Intel Xeon).", "r²SCAN single point with density of states (4 atoms, 2,000 k-points): 19 s on 4 vCPUs (AMD EPYC).", "r²SCAN+SOC single point with density of states (4 atoms, 2,000 k-points): 15 s on 16 vCPUs (Intel Xeon).", "Together these used 27 vCPU-minutes."]}}